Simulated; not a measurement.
{"formula": "Ca2GaAlO5", "space_group": "Ima2", "property": "large polarons", "method": {"name": "r²SCAN, by Fröhlich's model and Feynman's solution of it, from the band masses, the Born charges and the vibrations at Γ", "program": "dft", "known_error": "In our tests on six simple semiconductors and halides, the electrons' coupling lay within 20% of the value that follows from measurements in five (listed by Devreese, arXiv:cond-mat/0004497) and was half of it in CuCl (whose measured phonon we took from memory), and holes, edges of d or f bands and compounds of Pb, Bi or Po weren't tested."}, "notes": ["Masses are in electron masses, at the polar phonons' energy from each band edge, and α is the Fröhlich coupling. The model leaves out short-range forces, which can trap a carrier whatever its α.", "The remaining notes are on the crystal's structure and ground state.", "The gap in r²SCAN is typically 20 to 30% too narrow, by our tests."], "structure": {"cell": {"a": 14.725, "b": 5.388, "c": 5.236}, "sites": [["Ca", "8c", 0.1056, 0.0222, 0], ["Ga", "4b", 0.25, 0.5685, 0.0443], ["Al", "4a", 0, 0, 0.4926], ["O", "4b", 0.25, 0.6117, 0.4026], ["O", "8c", 0.0095, 0.7475, 0.2435], ["O", "8c", 0.1375, 0.0549, 0.4733]], "relaxed_in": "r²SCAN", "starting_structure": "a calculated one from the Open Quantum Materials Database"}, "values": {"electron_frohlich_coupling": 1.97, "electron_polaron_binding_meV": 149, "electron_polaron_mass_m_e": 0.69, "hole_frohlich_coupling": null, "hole_polaron_binding_meV": null, "hole_polaron_mass_m_e": null, "mean_longitudinal_polar_phonon_meV": 74}, "ground_state": {"method": "r²SCAN", "program": "dft", "energy_above_hull_meV_per_atom": 0, "magnetic_order": "none"}, "notes_on_the_results": {"notes": ["ε∞ is 3.42 and ε₀ is 12.2, and 1/ε∞ − 1/ε₀, as a mean over directions, is 0.209. The longitudinal polar modes that screen most lie between 41 and 94 meV.", "Electrons, at Γ: the conductivity mass is 0.47, and α uses ⟨√m⟩² = 0.46. Summed over the polar modes, α is 1.97, and with a mean phonon of 74 meV the length √(ħ/2mω) is 10.6 Å. The polaron is bound by 149 meV, and its mass is 0.69.", "Holes, at Γ: by our interpolation, one of their bands is flat, or curves the other way, in some direction, so no mass is given, and the model isn't applied.", "Each band within 0.12 eV of an edge is calculated out to 0.4 Å⁻¹ from it, and interpolated smoothly between the calculated directions. The conductivity mass is from the carriers' mean squared speed in those bands, by Boltzmann's weights. Their kT is set to two fifths of the phonons' energy, so that a parabolic band's current would be carried at that energy.", "For the coupling and the range of masses, a band is taken as a parabola in each direction, which understates α and the polaron's mass where it flattens further out. Where it doesn't reach the phonons' energy, the parabola is fitted where it comes nearest to that, and is rough. In the coupling, a split-off band counts by its Boltzmann factor at 300 K, or is left out if it's over 0.04 eV away and flat in some direction. A polaron's mass is the conductivity mass times the factor that Feynman's whole solution gives for the ellipsoid that best fits its band."]}, "run_times": {"this_property": ["r²SCAN DFPT Γ-point phonons, permittivity and Born charges with their ground state (18 atoms, 72 k-points, further k-points of its own for the field's response): 40 s on 16 vCPUs (AMD EPYC).", "r²SCAN single point with band energies (18 atoms, 72 k-points, bands at 56 k-points): 10 s on 16 vCPUs (AMD EPYC).", "r²SCAN single point with band energies, 2 runs (18 atoms, 72 k-points, bands at 7 k-points): 12 to 18 s each on 4 vCPUs (AMD EPYC).", "r²SCAN single point with band energies (18 atoms, 72 k-points, bands at 169 k-points): 1.8 min on 4 vCPUs (Intel Xeon).", "Together these used 22 vCPU-minutes."]}}